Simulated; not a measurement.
{"formula": "Mn", "space_group": "Im-3m", "property": "magnetic ground state among collinear orders", "method": {"name": "r²SCAN", "program": "dft", "known_error": "On metals of V to Ni other than oxides and halides in our tests, it told rightly whether a magnet has a net moment or is an antiferromagnet in 82 of 96, made strong magnets' net moments 14% too large on average, and gave moments to 13 of 22 that have no magnetic order. Its competing phases and elements may have used any of our builds. Put on one zero, their energies agreed within 0.13 meV per atom in nine of ten, but about one magnetic run in fifty ended in another state."}, "notes": ["The moments are spins alone, and a site's is that within a sphere whose radius is about 0.4 of its atom's shortest bond.", "Plain r²SCAN's moments in the antiferromagnetic metals that we tested were about right where the measured ones are large, but 1 to 2 μB too high where those are about 2 μB or less. Plain r²SCAN also gives moments, small or large, to many metals that have no magnetic order.", "r²SCAN's large moments on Mn made several metals' volumes over 5% too large in our tests."], "caution": "Some of these results are doubtful; see the notes after them.", "structure": {"cell": {"a": 3.102}, "sites": [["Mn", "2a", 0, 0, 0]], "relaxed_in": "r²SCAN", "starting_structure": "a calculated one from the Alexandria database"}, "values": {"magnetic_order": "antiferromagnetic", "kind_of_order_is_decided_in_this_method": true, "net_moment_μB_per_formula_unit": 0.0, "site_moments_μB": {"Mn": [3.83, -3.83]}, "list_of_orders": [{"order": "the ground state's order (spins opposed in all of the Mn–Mn pairs at 2.69 Å)", "energy_meV_per_magnetic_atom": -272}, {"order": "spins opposed in half of the Mn–Mn pairs at 2.69 Å", "energy_meV_per_magnetic_atom": -129}, {"order": "parallel spins", "energy_meV_per_magnetic_atom": 0}]}, "ground_state": {"method": "r²SCAN", "program": "dft", "energy_above_hull_meV_per_atom": 0}, "notes_on_the_results": {"notes": ["By their coarse meshes of k-points, the list's energies can be several meV off.", "The crystal's relaxation began in space group I4/mmm with 1 atom in the primitive cell, and ended within 0.03 Å of the higher symmetry of space group Im-3m.", "Spins are opposed in all of the Mn–Mn pairs at 2.69 Å and in none at 3.10 Å. The spins form alternating (100) layers, 1.6 Å apart.", "This is the lowest state found from 16 collinear starts. The list's distances and energies, per Mn, are from rougher runs with fewer k-points, on one structure close to the final one. With the two compared states relaxed and with the full k-points, this state lies 259 meV per Mn below parallel spins."]}}